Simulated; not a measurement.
{"material": "amorphous In₄₄Zn₃₇Si₁₉ oxide", "family": "amorphous oxide semiconductors", "design": {"base": "In", "second": "Zn", "second_percent": 37, "third": "Si", "third_percent": 19, "fourth": null, "fourth_percent": 0}, "nominal_atomic_percent": {"In": 18.26, "O": 58.51, "Si": 7.88, "Zn": 15.35}, "method": "One cell of this glass, which learned potentials quenched from the melt and DFT then relaxed. One cell's values scatter about the glass's. Springs kept the hot anions from pairing. So fast a quench leaves more disorder than a real glass has, and the composition may really crystallise or unmix. VASP then calculated the cells in r²SCAN+rVV10 at one k-point, without spin. A cell counts as relaxed if no force is over 0.15 eV/Å. A learned potential proposes how the ions follow a strain or a field, and directions in which it slides are pinned. That can leave one cell's modulus a fifth too high. The moduli are Voigt's averages, an upper bound. Neighbours are counted within 1.32 times the cation's usual distance to its three nearest anions, and their means are over the cations. The mean bond length averages each kind of bond's median. The formation energy is from the elements' crystals and molecules, whose runs had their own cutoff and k-meshes, with no correction. The electrons' responses are plain r²SCAN's. ε∞ is from our DFT code, by perturbation theory on a 3×3×3 mesh, with the cells as VASP had relaxed them. The ions' part of κ is VASP's, with Born charges from a finite field at one k-point. The spectrum is VASP's, of independent electrons on a 3×3×3 mesh, with the empty bands raised by HSE06's shift. Tauc's line is fitted where α is 30,000 to 200,000 per cm, and no gap is given where it ends well below the cells' lowest transitions. The index is at 633 nm, from our DFT code's ε∞, with that spectrum's dispersion.", "check_against_measurements": {"summary": "Against measurements on dense films and bulk glasses of oxides and oxynitrides, this method's mean error, and its root-mean-square error in a change, were: density 1% low and 5% (45 cases); Young's modulus 18% low and 21% (29 cases); index 1% high and 3% (34 cases); dielectric constant κ 3% low and 37% (76 cases); Tauc gap 13% low and 23% (31 cases, and 1 with no value). Over amorphous materials of all sorts, they were 1% high and 2% for 50 bond lengths, and 1% high and 13% for 53 coordination numbers. No formation energy or thermal conductivity was compared. Those cases had ε∞ from VASP's finite field at one k-point, so the index and κ with our DFT code's ε∞ haven't been compared with measurements.", "properties": {"density": {"bar": "met", "least_change_taken_as_resolved": "12%"}, "Young's modulus": {"bar": "missed, with an error in a change of 21% (23% among films), against a bar of 11% and 64% for predicting no change", "least_change_taken_as_resolved": "26%"}, "refractive index": {"bar": "missed, with an error in a change of 4.1% among films, against a bar of 3.5% and 19% for predicting no change", "least_change_taken_as_resolved": "7%"}, "dielectric constant κ": {"bar": "missed, with an error in a change of 37% (45% among films), against a bar of 15% and 90% for predicting no change", "least_change_taken_as_resolved": "57%"}, "mean bond length": {"bar": "missed, with an error in a change of 2.7% among films, against a bar of 2% and 22% for predicting no change", "least_change_taken_as_resolved": "4%"}, "mean coordination number": {"bar": "missed, with an error in a change of 13% (15% among films), against a bar of 10% and 69% for predicting no change", "least_change_taken_as_resolved": "17%"}}}, "atoms_in_the_cell": {"In": 18, "O": 58, "Si": 8, "Zn": 15}, "density_g_per_cm3": 5.583, "youngs_modulus_gpa": 87.777, "mean_coordination": 4.854, "mean_bond_length_angstrom": 2.025, "formation_energy_ev_per_atom": -1.989, "static_dielectric_constant": 14.267, "refractive_index": 1.98, "bulk_modulus_gpa": 84.69, "shear_modulus_gpa": 33.067, "electronic_dielectric_constant": 3.772, "hse06_gap_between_levels_at_gamma_ev": 2.864, "failures": [], "structure_from_the_learned_potential": {"cubic_cell_side_angstrom": 10.808, "positions_angstrom": {"In": [[7.752, 2.012, 2.001], [1.093, 3.148, 7.188], [7.262, 9.528, 2.977], [5.832, 1.72, 4.624], [10.725, 2.387, 10.208], [8.736, 10.436, 10.629], [2.004, 7.948, 2.092], [5.305, 6.131, 8.702], [5.154, 9.105, 0.577], [10.788, 10.671, 2.296], [3.117, 2.421, 9.509], [9.652, 7.358, 8.643], [8.134, 4.369, 6.373], [8.585, 1.456, 7.914], [6.097, 1.535, 9.921], [7.336, 5.075, 2.978], [1.273, 8.525, 5.241], [3.417, 8.704, 8.605]], "O": [[2.997, 4.366, 1.178], [0.139, 6.712, 4.929], [10.065, 0.467, 9.148], [8.337, 5.684, 10.105], [9.708, 1.34, 1.041], [1.585, 3.721, 9.213], [5.497, 8.153, 9.467], [1.094, 10.581, 5.841], [9.452, 5.934, 7.139], [8.465, 3.367, 3.572], [1.68, 2.344, 5.419], [6.627, 8.021, 1.632], [4.953, 2.189, 8.092], [1.081, 6.129, 1.861], [0.257, 4.042, 0.704], [4.696, 9.867, 7.427], [1.685, 1.181, 10.625], [5.055, 3.281, 5.645], [9.069, 9.53, 1.751], [6.451, 4.501, 7.636], [7.227, 0.172, 8.844], [8.777, 10.694, 6.39], [1.426, 9.686, 0.989], [2.242, 1.352, 7.888], [5.782, 5.03, 10.392], [7.41, 5.992, 5.117], [5.787, 2.649, 2.798], [2.761, 8.026, 6.59], [3.903, 4.543, 7.669], [3.685, 10.204, 10.336], [7.58, 3.018, 9.606], [1.279, 3.729, 3.108], [4.375, 0.302, 5.112], [1.562, 9.61, 9.138], [3.159, 8.463, 3.906], [1.248, 5.327, 6.925], [3.225, 6.66, 9.0], [8.432, 8.511, 9.812], [5.39, 5.672, 2.757], [8.778, 8.782, 4.533], [4.51, 2.252, 0.122], [8.915, 6.36, 2.129], [10.05, 2.933, 8.165], [5.372, 6.927, 6.74], [7.578, 8.273, 6.764], [0.471, 8.789, 3.302], [3.833, 7.51, 1.214], [10.154, 4.186, 5.543], [5.993, 8.263, 4.623], [7.448, 0.651, 3.722], [0.223, 6.688, 9.965], [10.233, 8.611, 6.936], [7.712, 2.342, 6.196], [5.135, 9.958, 2.479], [6.989, 0.473, 0.709], [1.9, 0.501, 3.363], [10.462, 1.233, 4.065], [7.585, 3.966, 1.148]], "Si": [[10.689, 5.633, 6.086], [7.347, 4.421, 10.426], [8.91, 9.119, 6.11], [1.454, 4.535, 1.758], [1.174, 1.009, 4.735], [5.135, 3.595, 7.197], [2.057, 10.413, 10.494], [6.614, 7.265, 5.765]], "Zn": [[3.82, 0.79, 6.921], [4.349, 9.028, 5.637], [3.042, 6.142, 6.935], [10.369, 3.438, 3.698], [4.531, 5.698, 1.012], [4.319, 3.122, 1.828], [9.81, 7.498, 3.377], [10.102, 5.758, 0.611], [1.644, 5.617, 9.383], [0.676, 10.726, 7.813], [8.784, 1.261, 4.965], [3.597, 10.476, 3.379], [6.465, 9.327, 8.234], [4.907, 7.544, 3.069], [8.045, 7.394, 0.562]]}}, "structure_relaxed_by_dft": {"cubic_cell_side_angstrom": 10.77, "positions_angstrom": {"In": [[7.702, 1.968, 1.986], [1.085, 3.156, 7.167], [7.236, 9.47, 2.996], [5.833, 1.724, 4.63], [10.671, 2.387, 10.173], [8.704, 10.371, 10.581], [2.007, 7.944, 2.086], [5.308, 6.116, 8.688], [5.178, 9.127, 0.593], [10.741, 10.631, 2.286], [3.108, 2.492, 9.492], [9.6, 7.299, 8.603], [8.091, 4.328, 6.313], [8.539, 1.451, 7.898], [6.029, 1.466, 9.88], [7.272, 5.026, 2.947], [1.265, 8.488, 5.236], [3.43, 8.675, 8.589]], "O": [[2.968, 4.356, 1.128], [0.136, 6.68, 4.881], [10.038, 0.462, 9.123], [8.286, 5.644, 10.028], [9.638, 1.326, 1.036], [1.533, 3.737, 9.196], [5.499, 8.127, 9.461], [1.11, 10.555, 5.821], [9.396, 5.905, 7.086], [8.419, 3.347, 3.574], [1.702, 2.359, 5.408], [6.583, 7.957, 1.664], [4.952, 2.169, 8.045], [1.08, 6.127, 1.848], [0.219, 4.017, 0.734], [4.704, 9.832, 7.408], [1.69, 1.226, 10.607], [5.075, 3.33, 5.605], [9.035, 9.464, 1.739], [6.441, 4.491, 7.628], [7.206, 0.149, 8.813], [8.747, 10.643, 6.383], [1.437, 9.678, 0.984], [2.243, 1.386, 7.884], [5.75, 4.981, 10.357], [7.359, 5.945, 5.07], [5.778, 2.639, 2.797], [2.752, 8.006, 6.586], [3.871, 4.495, 7.669], [3.714, 10.232, 10.307], [7.539, 2.944, 9.564], [1.297, 3.728, 3.113], [4.362, 0.326, 5.108], [1.595, 9.605, 9.11], [3.163, 8.423, 3.901], [1.244, 5.327, 6.896], [3.236, 6.633, 8.999], [8.376, 8.462, 9.752], [5.316, 5.598, 2.723], [8.749, 8.737, 4.511], [4.51, 2.294, 0.13], [8.854, 6.313, 2.114], [9.992, 2.931, 8.123], [5.343, 6.884, 6.718], [7.566, 8.208, 6.743], [0.472, 8.772, 3.298], [3.821, 7.532, 1.183], [10.127, 4.148, 5.517], [5.978, 8.234, 4.605], [7.436, 0.636, 3.714], [0.205, 6.69, 9.951], [10.221, 8.561, 6.902], [7.651, 2.303, 6.167], [5.139, 9.959, 2.491], [6.918, 0.386, 0.702], [1.904, 0.523, 3.337], [10.438, 1.243, 4.048], [7.58, 3.919, 1.125]], "Si": [[10.648, 5.607, 6.045], [7.313, 4.365, 10.363], [8.89, 9.07, 6.089], [1.441, 4.528, 1.752], [1.193, 1.027, 4.718], [5.125, 3.585, 7.171], [2.081, 10.424, 10.463], [6.586, 7.221, 5.739]], "Zn": [[3.807, 0.789, 6.917], [4.331, 9.017, 5.61], [3.048, 6.116, 6.909], [10.33, 3.42, 3.663], [4.474, 5.716, 0.959], [4.314, 3.168, 1.845], [9.78, 7.463, 3.324], [10.04, 5.735, 0.613], [1.643, 5.628, 9.383], [0.689, 10.709, 7.786], [8.772, 1.253, 4.951], [3.595, 10.469, 3.364], [6.477, 9.263, 8.199], [4.881, 7.479, 3.057], [7.975, 7.351, 0.544]]}}, "run_times": ["r²SCAN response to a field in our DFT code, 4 runs (99 to 101 atoms): 25 to 31 s each on one H100."]}